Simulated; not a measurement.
{"formula": "FeHfBr6", "space_group": "C2/c", "property": "band gap", "method": {"name": "HSE06, without phonons or spin–orbit coupling, but for the values that name the coupling", "program": "dft", "known_error": "In our tests on 44 magnetic insulators of 3d metals, HSE06 missed the measured gap, mostly an edge of absorption, by 0.7 eV on average, and was usually too wide."}, "notes": ["HSE06's band edges were sought on its k-mesh, at points where the ground state's bands lie at or near their edges, and where its own levels pointed to a narrower gap. So a place that symmetry doesn't fix is usually taken from those bands, and is only rough.", "Excitations within a partly filled d shell can absorb light far below this gap.", "That is with the moments along c, and is only an estimate, since a magnet's band edges may be other states in the two methods.", "Coordinates of k are in the reciprocal axes of the conventional cell.", "The remaining notes are on the crystal's structure and ground state.", "The crystal's structure is within 0.1 Å of space group P-31c.", "r²SCAN+U+rVV10 can choose the wrong magnetic order, or give one to a crystal that really has none.", "With a U, an order of the d orbitals can distort a crystal far more than it really does."], "values": {"band_gap_eV": 3.43, "gap_type": "indirect, but nearly direct", "valence_top_at": "near k = (0.46, 0.01, −0.24)", "conduction_bottom_at": "near k = (0.6, 0, 0.17)", "least_direct_gap_eV": 3.46, "least_direct_gap_at": "near k = (0.53, 0.01, −0.24)", "band_gap_with_spin_orbit_eV": 3.42, "sizes_of_the_largest_moments_within_atomic_spheres_μB": {"Fe": 3.64}}, "structure": {"cell": {"a": 6.587, "b": 11.385, "c": 12.438, "beta": 90.21}, "sites": [["Fe", "4e", 0, 0.0002, 0.25], ["Hf", "4e", 0, 0.336, 0.25], ["Br", "8f", 0.1506, 0.1685, 0.3708], ["Br", "8f", 0.1707, 0.4917, 0.3731], ["Br", "8f", 0.1751, 0.16, 0.8707]], "relaxed_in": "r²SCAN+U+rVV10 (U = 2.5 eV on Fe)", "starting_structure": "a calculated one, made by putting other elements into a structure from the Materials Project or the Crystallography Open Database and relaxing it with the learned potential PET-OMat"}, "ground_state": {"method": "r²SCAN+U+rVV10", "program": "dft", "energy_above_hull_meV_per_atom": 0, "band_gap_eV": 2.88, "band_gap_with_spin_orbit_eV": 2.87, "magnetic_order": "antiferromagnetic"}, "notes_on_the_results": {"notes": ["At their nearest, the two edges' k-points lie 0.25 Å⁻¹ apart.", "The gap with spin–orbit coupling is HSE06's, less the 0.01 eV that the coupling takes from the gap in r²SCAN+U+rVV10 on this structure.", "The remaining notes are on the crystal's structure and ground state.", "The crystal's relaxation began in space group P-31c with 16 atoms in the primitive cell, and didn't keep that symmetry."]}, "run_times": {"this_property": ["HSE06 single point with band energies (16 atoms, 24 k-points, bands at 5 k-points, spin-polarised): 59 s on 16 vCPUs (AMD EPYC)."]}}